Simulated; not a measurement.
{"material": "amorphous Ge₁₉Te₆₃Se₁₈", "family": "selector and phase-change alloys", "design": {"base": "Te", "second": "Ge", "second_percent": 19, "third": "Se", "third_percent": 18, "fourth": null, "fourth_percent": 0}, "nominal_atomic_percent": {"Ge": 19.0, "Se": 18.0, "Te": 63.0}, "method": "One cell of this glass, which learned potentials quenched from the melt and DFT then relaxed. One cell's values scatter about the glass's. The melts were cooled under a load, which was chosen to bring six trial glasses near their measured densities. So fast a quench leaves more disorder than a real glass has, and the composition may really crystallise or unmix. VASP then calculated the cells in r²SCAN+rVV10 at one k-point, without spin. A cell counts as relaxed if no force is over 0.15 eV/Å. A learned potential proposes how the ions follow a strain or a field, and directions in which it slides are pinned. That can leave one cell's modulus a fifth too high. The moduli are Voigt's averages, an upper bound. Neighbours are counted within 0.4 Å of the sum of their covalent radii but not across four-membered rings, and their means are over the atoms. The mean bond length averages each kind of bond's median. The formation energy is from the elements' crystals and molecules, whose runs had their own cutoff and k-meshes, with no correction. The electrons' responses are plain r²SCAN's. The spectrum is of independent electrons on a finer mesh, with the empty bands raised by HSE06's shift. Tauc's line is fitted where α is 100,000 to 400,000 per cm. The index is at 1550 nm, from that spectrum alone. The index leaves out the defects' absorption, below the Tauc gap or under 0.25 eV in r²SCAN. A nearly gapless cell's index can be a fifth from the others'.", "check_against_measurements": {"summary": "Against measurements on chalcogenide films and glasses, this method's mean error, and its root-mean-square error in a change, were: density 3% low and 4% (32 cases, and 1 with no value); Young's modulus 14% low and 20% (32 cases); index 7% high and 11% (18 cases); dielectric constant κ 4% high and 24% (8 cases, and 2 with no value); Tauc gap 22% low and 29% (27 cases). Over amorphous materials of all sorts, they were 1% high and 2% for 50 bond lengths, and 1% high and 13% for 53 coordination numbers. Between like materials the Tauc gap did no better than predicting no change. There were too few cases to judge dielectric constant κ. No formation energy or thermal conductivity was compared.", "properties": {"density": {"bar": "met", "least_change_taken_as_resolved": "10%"}, "Young's modulus": {"bar": "missed, with an error in a change of 20%, against a bar of 13% and 44% for predicting no change", "least_change_taken_as_resolved": "22%"}, "refractive index": {"bar": "missed, with an error in a change of 11%, against a bar of 3.5% and 22% for predicting no change", "least_change_taken_as_resolved": "13%"}, "mean bond length": {"bar": "missed, with an error in a change of 2.7% among films, against a bar of 2% and 22% for predicting no change", "least_change_taken_as_resolved": "4%"}, "mean coordination number": {"bar": "missed, with an error in a change of 13% (15% among films), against a bar of 10% and 69% for predicting no change", "least_change_taken_as_resolved": "17%"}}, "failed": {"Tauc gap, between like materials": "an error in a change of 29%, against a bar of 9% and 24% for predicting no change"}}, "atoms_in_the_cell": {"Ge": 19, "Se": 18, "Te": 63}, "density_g_per_cm3": 5.194, "youngs_modulus_gpa": 20.049, "mean_coordination": 2.52, "mean_bond_length_angstrom": 2.641, "formation_energy_ev_per_atom": 0.008, "refractive_index": 3.976, "tauc_gap_ev": 0.629, "bulk_modulus_gpa": 15.111, "shear_modulus_gpa": 7.839, "hse06_gap_between_levels_at_gamma_ev": 1.022, "failures": ["It gave no response to a field. The electrons didn't reach self-consistency."], "structure_from_the_learned_potential": {"cubic_cell_side_angstrom": 15.085, "positions_angstrom": {"Ge": [[1.708, 2.405, 13.859], [10.855, 6.364, 2.18], [5.461, 2.302, 13.298], [1.764, 8.491, 14.722], [12.65, 8.952, 11.206], [7.999, 2.065, 8.763], [9.519, 5.146, 8.519], [14.187, 11.285, 8.753], [11.543, 12.321, 12.769], [4.306, 2.779, 1.738], [11.005, 0.884, 10.952], [6.954, 3.883, 10.185], [0.303, 6.88, 12.589], [14.707, 3.903, 6.08], [14.332, 7.482, 3.583], [2.832, 13.439, 9.438], [4.712, 1.427, 9.811], [1.524, 1.037, 7.839], [11.943, 6.378, 5.99]], "Se": [[10.215, 7.127, 7.402], [1.484, 0.104, 13.341], [13.257, 10.654, 12.728], [13.142, 8.326, 5.464], [13.302, 5.153, 7.517], [1.423, 8.966, 12.418], [12.978, 6.949, 12.425], [9.049, 0.17, 9.789], [2.375, 0.735, 10.13], [4.63, 3.797, 9.734], [9.306, 3.2, 7.13], [3.539, 3.629, 12.976], [0.922, 6.262, 14.801], [7.404, 5.967, 9.188], [11.064, 5.053, 4.202], [5.644, 0.477, 11.766], [4.033, 8.519, 0.275], [13.951, 8.916, 9.223]], "Te": [[12.827, 7.867, 1.48], [3.955, 11.073, 6.565], [9.359, 7.576, 12.931], [0.29, 10.213, 0.943], [7.699, 0.812, 4.667], [10.473, 13.428, 3.245], [8.943, 2.988, 1.409], [8.043, 13.754, 14.064], [1.855, 3.576, 7.384], [12.755, 14.005, 11.092], [14.084, 0.122, 1.655], [4.027, 6.798, 2.272], [2.771, 12.73, 3.288], [7.25, 5.46, 5.147], [12.339, 2.707, 9.687], [10.481, 1.634, 3.358], [4.25, 2.049, 4.221], [10.142, 10.524, 0.654], [5.719, 1.016, 0.45], [9.409, 13.969, 5.753], [3.719, 7.135, 9.737], [14.729, 3.25, 12.455], [11.721, 12.315, 8.815], [10.689, 10.613, 3.398], [6.02, 0.812, 7.605], [2.11, 7.562, 7.594], [2.807, 13.961, 6.886], [10.649, 4.616, 10.777], [7.741, 8.013, 4.327], [0.192, 11.001, 6.376], [13.545, 1.567, 5.555], [6.605, 7.453, 12.807], [5.316, 14.319, 3.683], [8.512, 7.512, 1.735], [10.531, 1.39, 13.465], [10.534, 10.596, 6.668], [5.677, 4.908, 1.148], [13.128, 2.529, 2.605], [10.831, 4.584, 0.27], [5.184, 12.756, 10.235], [13.95, 12.752, 4.744], [7.987, 10.243, 7.718], [4.001, 8.011, 5.649], [6.53, 12.108, 6.135], [2.227, 14.041, 0.557], [0.524, 5.239, 4.024], [0.913, 14.647, 4.193], [4.754, 9.946, 9.486], [3.668, 12.075, 14.405], [7.534, 3.801, 12.734], [10.066, 9.086, 10.683], [5.74, 9.998, 12.192], [14.129, 0.353, 8.146], [11.878, 12.719, 0.234], [6.401, 11.816, 0.175], [1.268, 9.15, 3.274], [13.24, 0.646, 14.002], [9.037, 11.797, 12.227], [4.483, 5.235, 5.112], [6.528, 11.707, 3.125], [1.75, 2.767, 1.34], [1.03, 5.095, 10.875], [0.889, 12.116, 10.55]]}}, "structure_relaxed_by_dft": {"cubic_cell_side_angstrom": 15.133, "positions_angstrom": {"Ge": [[1.874, 2.478, 14.352], [10.796, 6.538, 2.174], [5.465, 2.325, 13.469], [1.886, 8.625, 14.825], [12.681, 8.916, 11.303], [7.985, 2.066, 8.927], [9.555, 5.093, 8.59], [14.251, 11.171, 8.702], [11.44, 12.25, 12.842], [4.707, 2.885, 1.935], [11.103, 0.888, 10.977], [6.928, 3.874, 10.319], [0.336, 6.954, 12.708], [14.635, 3.812, 5.802], [14.267, 7.454, 3.527], [2.727, 13.469, 9.264], [4.614, 1.462, 9.917], [1.479, 0.973, 7.569], [11.856, 6.33, 5.937]], "Se": [[10.261, 7.092, 7.5], [1.743, 0.397, 13.271], [13.262, 10.684, 12.77], [13.126, 8.254, 5.451], [13.272, 5.014, 7.315], [1.434, 9.056, 12.511], [13.053, 6.943, 12.563], [9.045, 0.188, 9.994], [2.254, 0.712, 9.953], [4.573, 3.824, 9.924], [9.274, 3.135, 7.222], [3.62, 3.824, 13.461], [1.085, 6.366, 14.935], [7.455, 5.942, 9.313], [10.927, 5.106, 4.117], [5.468, 0.492, 11.9], [4.102, 8.672, 0.507], [13.999, 8.836, 9.325]], "Te": [[12.789, 8.07, 1.462], [4.318, 11.257, 6.514], [9.335, 7.502, 13.026], [0.335, 10.243, 1.053], [7.69, 0.904, 4.809], [10.518, 13.583, 3.143], [8.911, 2.985, 1.053], [7.927, 13.636, 13.934], [1.707, 3.564, 7.16], [12.704, 13.923, 11.238], [14.333, 0.09, 1.257], [3.964, 6.81, 2.329], [2.7, 12.81, 3.115], [7.221, 5.617, 5.304], [12.461, 2.65, 9.657], [10.402, 1.658, 3.086], [4.87, 2.289, 4.443], [9.972, 10.552, 0.72], [5.914, 1.007, 0.54], [9.66, 14.162, 5.739], [2.833, 6.997, 9.73], [14.67, 3.651, 14.009], [11.831, 12.238, 8.763], [10.493, 10.736, 3.492], [5.998, 0.793, 7.788], [1.62, 7.626, 7.307], [2.909, 13.946, 6.697], [10.749, 4.54, 10.812], [7.771, 8.131, 4.451], [0.179, 10.901, 6.295], [13.465, 1.436, 5.364], [6.589, 7.413, 12.757], [5.483, 14.316, 3.802], [8.435, 7.733, 1.771], [10.944, 1.564, 13.501], [10.757, 10.527, 6.677], [5.952, 5.12, 1.422], [13.035, 2.335, 2.256], [10.847, 4.781, 0.249], [5.039, 12.753, 10.298], [13.798, 12.523, 4.649], [8.172, 10.339, 7.731], [4.005, 8.0, 6.056], [6.919, 12.373, 6.163], [2.39, 14.014, 0.428], [0.196, 5.053, 3.598], [0.604, 14.502, 3.993], [5.002, 10.17, 9.302], [3.765, 12.048, 14.215], [7.557, 3.768, 12.854], [10.106, 8.954, 10.739], [5.755, 9.968, 12.196], [14.078, 0.345, 7.929], [11.796, 12.744, 0.246], [6.451, 11.757, 0.188], [1.224, 9.068, 3.345], [13.74, 1.047, 13.47], [8.971, 11.633, 12.21], [4.45, 5.249, 5.322], [6.867, 11.956, 3.157], [2.161, 2.379, 1.815], [1.081, 5.261, 10.862], [0.888, 12.09, 10.466]]}}, "run_times": ["melt and quench on a learned NEP in LAMMPS, and an anneal on PET-MAD-S 1.6, 6 runs (100 atoms): 673 to 1,241 s each on 4 vCPUs (AMD EPYC, Intel Xeon).", "r²SCAN+rVV10 relaxation in VASP, 6 runs (100 atoms): 994 to 2,488 s each on 16 vCPUs (AMD EPYC, Intel Xeon).", "r²SCAN response to a field in VASP, 2 runs (100 atoms): 2,287 to 7,754 s each on 16 vCPUs (Intel Xeon).", "r²SCAN+rVV10 force constants in VASP, 2 runs (100 atoms): 720 to 729 s each on 16 vCPUs (AMD EPYC).", "r²SCAN+rVV10 elastic constants in VASP, 6 runs (100 atoms): 1,198 to 2,299 s each on 16 vCPUs (AMD EPYC, Intel Xeon).", "HSE06 levels in VASP, 4 runs (100 atoms): 135 to 316 s each on 16 vCPUs (AMD EPYC, Intel Xeon).", "r²SCAN optical spectrum in VASP, 4 runs (100 atoms): 642 to 1,200 s each on 16 vCPUs (AMD EPYC, Intel Xeon).", "r²SCAN response to a field in VASP, with no result, 2 runs: 125 to 9,834 s each on 16 vCPUs (AMD EPYC, Intel Xeon)."]}